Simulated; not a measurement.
{"formula": "La4Co2Rh", "space_group": "I-42d", "property": "electric field gradients and quadrupole couplings", "method": {"name": "r²SCAN", "program": "dft", "known_error": "In our tests on 74 crystals, 83 quadrupole couplings of various elements lay typically 10% from the measured ones, and within 25% four times in five, though small ones can be far off."}, "notes": ["The gradients are for atoms at rest. Vzz is the tensor's principal value of largest size. A coupling is the size of eQVzz/h, for the isotope's tabulated quadrupole moment Q (Stone, IAEA, INDC(NDS)-0833, 2021).", "The remaining notes are on the crystal's structure and ground state.", "r²SCAN puts the magnetic metals Cr, Fe and Co too low in energy beside many of their compounds, so one that has been made can seem unstable, most of all where that element is among its competing phases."], "caution": "Some of these results are doubtful; see the notes after them.", "values": {"sites": {"La": {"Vzz_1e21_V_per_m2": -5.04, "asymmetry": 0.13, "isotope": "139La", "quadrupole_coupling_size_MHz": 25.1, "highest_NQR_line_MHz": 5.37}, "Co": {"Vzz_1e21_V_per_m2": -7.12, "asymmetry": 0.31, "Vzz_axis": "at right angles to c", "isotope": "59Co", "quadrupole_coupling_size_MHz": 72.3, "highest_NQR_line_MHz": 15.4}, "Rh": {"Vzz_1e21_V_per_m2": -10.4, "asymmetry": 0.0}}}, "structure": {"cell": {"a": 8.904, "c": 8.65}, "sites": [["La", "16e", 0.0505, 0.1955, 0.328], ["Co", "8d", 0.3792, 0.25, 0.125], ["Rh", "4a", 0, 0, 0]], "relaxed_in": "r²SCAN", "starting_structure": "a calculated one from the Alexandria database"}, "ground_state": {"method": "r²SCAN", "program": "dft", "energy_above_hull_meV_per_atom": 166, "magnetic_order": "none"}, "notes_on_the_results": {"notes": ["By Löwdin's projections, Co's d orbitals hold 8.06 electrons, and dxy + dx²−y² − (dxz + dyz)/2 − dz² is −0.02, with z along the axis of Vzz. These counts move charge from anions to cations, so they compare only between sites with like neighbours, and to about 0.03 electron. A positive imbalance makes Vzz more positive, but uneven p orbitals, which aren't counted, often outweigh it.", "At La and Rh, a coarser mesh of k-points may change the gradient by up to a quarter, or by 0.04 × 10²¹ V/m² where it is small."]}, "run_times": {"this_property": ["r²SCAN single point with electric field gradients (14 atoms, 500 k-points): 26 s on 16 vCPUs (AMD EPYC).", "r²SCAN single point with electric field gradients (14 atoms, 256 k-points): 2.1 min on 4 vCPUs (Intel Xeon).", "r²SCAN single point (14 atoms, 256 k-points): 2.6 min on 4 vCPUs (Intel Xeon).", "Together these used 26 vCPU-minutes."]}}